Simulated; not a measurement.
{"title": "HCl breaking the Ge–Ge back bond of (*Ge)₂GeF₂, on Ge(111), with one H on each top Ge atom (after 1 HF)", "sort": "cleavage of a back bond", "process": "chemical etching, by neutral molecules or atoms in a vacuum, with no ions, light or solvent", "equation": "(*Ge)₂GeF₂ + HCl(g) → (*Ge)GeClF₂ + *GeH", "notation": "A star marks an atom that is bound to the rest of the solid, a dot a dangling bond, and (g) one molecule or atom in the gas.", "surface": "Ge(111), with one H on each top Ge atom. On the reacting Ge atom, F took the place of H. The surface had already been through (*Ge)₃GeF + HF(g) → (*Ge)₂GeF₂ + *GeH. Each earlier step gave the lowest such product that a search found, whatever its barrier.", "molecules": ["HCl, hydrogen chloride"], "series": [{"series": "A molecule breaks one of a surface atom's bonds (the proton's relay: none; the surface: Ge(111), with one H on each top Ge atom; the site: 1; the bond: to *Ge (a back bond); the atom's end groups: F₂; the atom's bonds to the solid: 2; the earlier steps: 1 × HF)", "what_changes": "the etchant", "here": "HCl"}, {"series": "A molecule breaks one of a surface atom's bonds (the etchant: HCl; the proton's relay: none; the atom's end groups: F₂; the atom's bonds to the solid: 2; the earlier steps: 1 × HF; the kind of bond: one to the solid)", "what_changes": "the surface and its site, and where an atom has unlike bonds the one that breaks", "here": "Ge(111), with one H on each top Ge atom; site 1; (*Ge)₂GeF₂; bond to *Ge (a back bond)"}, {"series": "A molecule breaks one of a surface atom's bonds (the etchant: HCl; the proton's relay: none; the surface: Ge(111), with one H on each top Ge atom; the site: 1; the atom's end groups at first: F; the kind of bond: one to the solid; the earlier steps' gas: HF)", "what_changes": "the number of earlier steps on that atom", "here": "1, (*Ge)₂GeF₂, bond to *Ge (a back bond)"}], "method": {"slab": "The slab was cut from the bulk crystal, with 3 bilayers and an H-capped back. The lowest bilayer and its H are held. For this record DFT relaxed all but the 27 held atoms of the slab's 74 (Ge₅₄H₁₈F₂), in a periodic cell of 12.00 by 12.00 Å at 120° (1.25 nm²) that is 27.5 Å high. The cell's sides and the held atoms' places were set beforehand, with our DFT code, another plane-wave PAW code.", "dft": "Plane-wave PAW DFT in VASP 6.6.1, with a cutoff of 500 eV, a 2×2 mesh of k-points shifted from Γ by 0.5 and 0.5 of a step, Gaussian smearing of 0.01 eV and a dipole correction. Each gas is one molecule in a box, at the same cutoff. The PAW datasets are VASP's Cl_h, F_GW_new, Ge_GW, Ge_d and H_GW, whose projectors are applied in real space on slabs. Of an element's two, the one with the d shell as valence is for its atoms in the bonds that the search named, those that leave, those bound to N, O or F before the step, and a gas's. Structures were converged on r²SCAN+rVV10's own forces, to 0.03 eV/Å unless a doubt says otherwise, by our optimiser, in which a learned potential only chooses the next point. Each energy is then a single point from a fresh start, with its total moment held at a whole number. Where a closed shell on a slab had orbitals that polarise easily, or a narrow gap, a start with opposed moments was tried too, and a triplet if that won, if the gap was narrow or, in r²SCAN+rVV10, if one atom had filled and empty levels close together. A molecule with a small gap was tried at other total moments. Other methods began from r²SCAN+rVV10's moments, and on a slab kept an open shell's total. The lowest state is given, and that search can miss a lower one. The values in HSE06-D3(BJ), rev-vdW-DF2 and RPBE are such single points on r²SCAN+rVV10's structures, and not those methods' own minima or saddles. RPBE has no dispersion term, so can put a state that dispersion binds, as it does a large adsorbed molecule, far too high. Short launches in RPBE start each run, seed its spins, and print the charges of r²SCAN+rVV10's orbitals, which they then hold still. Their energies and forces, of which VASP can warn, aren't used. HSE06's exact exchange is on VASP's coarser grid (PRECFOCK = Fast), which by an estimate puts about 1% of such cases off by 0.02 to 0.05 eV, or over 10% of a small value.", "search": "Paths were searched with the potential PET-MAD (PET-MAD-S 1.6, learned from r²SCAN without spin), with D3(BJ) added. From 2 choices of reacting atoms it relaxed 96 poses with the bonds half made, tried to climb from 2 of them to saddles, and drove the bonds from 10 other starts, and found 12 paths, repeats included. 2 of the lowest paths were then tried in DFT. The record gives one that runs downhill from the gas if there is one, and otherwise the lowest, preferring those without side reactions. Each saddle has a negative curvature in DFT, and was followed down on both sides. A lower path, or another reaction altogether, may exist. Any barrier between the gas and the path's start wasn't searched for in DFT. Beside those counts, a second search from 22 new starts, with another learned potential, offered DFT one further path. The path that is given came from it. The lowest product was also sought by a second search, from new starts.", "clusters": "A value “on a cluster” is the slab's in HSE06-D3(BJ), plus the named method's less HSE06-D3(BJ)'s on H17ClF2Ge7, which is cut from each structure around the reacting atoms, with H on its 13 cut bonds. A gas is its own cluster. Those runs are PySCF's, all-electron and scalar-relativistic (X2C), with density fitting and no counterpoise correction. The functionals are in x2c-TZVPPall with added diffuse functions, and the VV10 and rVV10 terms are evaluated on densities that were converged without them. Whatever the cluster leaves out, such as most of a molecule's binding by dispersion, stays the hybrid's. As a test of the cut, the change from r²SCAN+rVV10 to HSE06-D3(BJ) in the barrier differs by 0.02 eV between cluster and slab, or 1% of that value. In six steps of deposition, ωB97M-V's values on a cluster lay a mean 0.07 eV (6%) from its values on the whole slab in our DFT code, mostly binding more, and 0.19 eV (25%) for one adsorption.", "zero_point_terms": "They are harmonic, from the vibrations of 12 atoms at and around the reacting bonds, with all the others held. DFT's are from central differences of 0.03 Å, which soften the turning of an X–H, so that a free H₂'s or HF's reads up to about 200i cm⁻¹. "}, "known_errors": ["Where 17 saddles from the same search were set against experiments, mostly for small molecules on silicon and metals, r²SCAN+rVV10's energy from the gas was off by 0.38 eV on average (70% of their mean size), and too low in 16. Against seven measured activation energies of eliminations from silanes, halodisilanes and germanes in the gas, r²SCAN+rVV10 with zero-point terms was off by 0.18 eV on average (8%), and missed our mark on the changes between like reactions (0.28 eV off, or about 100% of their mean size). On those molecules ωB97M-V (7%) and CCSD(T) (5%) met our marks. The highest step of one atom's removal didn't predict the measured activation energies of eight whole etches of Si and SiO₂, and missed our mark. Three of those, all by halogens or their atoms, had a stage for which no path to a stable product was found, and the other five were off by 0.8 eV on average (about 80%). These checks, and any counts of repeated searches, are from calculations in our DFT code, another code. The quickest 26 of 28 steps that were searched afresh in both codes had the same sort of outcome, though in one a search found only a part of the path. Their r²SCAN+rVV10 barriers and other energies differed by a mean 0.018 eV (under 2%), and by at most 0.05 eV but for two reaction energies (0.13 and 0.28 eV), whose searches probably found different products. The other 2 weren't compared.", "In a random 44 steps with a whole barrier, a harder search from another seed moved that by a mean 0.04 eV (3%), and lowered no highest saddle by over 0.05 eV, but in two it found only a barrier 0.3 or 0.5 eV (5 or 48%) higher. Of eight with a partial or stray path, it lowered one by 1.05 eV (75% of those barriers' mean). Of 11 with no barrier, it gave a saddle in one. ", "Energies are electronic ones, extrapolated to no smearing, with no zero-point, thermal or entropy terms and no spin–orbit coupling. They hold for this slab and coverage, and the slab's size wasn't varied for this case.", "A surface that earlier steps prepared may not be in its lowest form. "], "reacting_bonds": {"mechanism_searched": "The reacting Ge atom gains Cl, and the Ge atom from which it parts gains H.", "site_and_mechanism": "directly", "bonds_to_form": ["Ge46–Cl75", "Ge40–H76"], "bonds_to_break": ["Cl75–H76", "Ge46–Ge40"]}, "outcome": "One saddle was found on the path.", "values": [{"quantity": "barrier", "definition": "The energy of the saddle less that of the path's start.", "eV": {"r²SCAN+rVV10": 1.6, "HSE06-D3(BJ)": 1.78, "rev-vdW-DF2": 1.54, "RPBE": 1.86, "ωB97M-V on a cluster": 2.04}, "agreement": "The slab's 3 methods with dispersion span 0.24 eV, or 15% of r²SCAN+rVV10's value.", "zero_point_term_to_add_eV": {"r²SCAN+rVV10": -0.1}}, {"quantity": "saddle's energy from the gas", "definition": "The energy of the saddle less that of the reactants apart. It's negative where the saddle lies below the gas's level.", "eV": {"r²SCAN+rVV10": 1.28, "HSE06-D3(BJ)": 1.46, "rev-vdW-DF2": 1.23, "RPBE": 1.81, "ωB97M-V on a cluster": 1.75}, "agreement": "The slab's 3 methods with dispersion agree on the sign, and span 0.23 eV, or 18% of r²SCAN+rVV10's value. RPBE, without dispersion, has the same sign as r²SCAN+rVV10.", "zero_point_term_to_add_eV": {"r²SCAN+rVV10": -0.06}}, {"quantity": "reverse barrier", "definition": "The energy of the saddle less that of the path's end.", "eV": {"r²SCAN+rVV10": 1.46, "HSE06-D3(BJ)": 1.6, "rev-vdW-DF2": 1.35, "RPBE": 1.51, "ωB97M-V on a cluster": 1.98}, "agreement": "The slab's 3 methods with dispersion span 0.25 eV, or 17% of r²SCAN+rVV10's value.", "zero_point_term_to_add_eV": {"r²SCAN+rVV10": -0.1}}, {"quantity": "adsorption energy", "definition": "The energy of the path's start less that of the reactants apart. It's negative where the gas binds, before it reacts. Only places near the reacting sites were searched.", "eV": {"r²SCAN+rVV10": -0.32, "HSE06-D3(BJ)": -0.32, "rev-vdW-DF2": -0.3, "RPBE": -0.05, "ωB97M-V on a cluster": -0.29}, "agreement": "The slab's 3 methods with dispersion agree on the sign, and span 0.02 eV, or 6% of r²SCAN+rVV10's value. RPBE, without dispersion, has the same sign as r²SCAN+rVV10.", "zero_point_term_to_add_eV": {"r²SCAN+rVV10": 0.05}}, {"quantity": "reaction energy", "definition": "The energy of the path's end less that of the reactants apart. It's negative where the step releases energy. The product is the minimum in which this path ends, and may not be the lowest.", "eV": {"r²SCAN+rVV10": -0.18, "HSE06-D3(BJ)": -0.14, "rev-vdW-DF2": -0.11, "RPBE": 0.29, "ωB97M-V on a cluster": -0.23}, "agreement": "The slab's 3 methods with dispersion agree on the sign, and span 0.07 eV, or 39% of r²SCAN+rVV10's value. RPBE, without dispersion, has the opposite sign to r²SCAN+rVV10.", "zero_point_term_to_add_eV": {"r²SCAN+rVV10": 0.04}}], "rate_constants": {"about": "log₁₀ of rates in s⁻¹ over one saddle at one site, by harmonic transition-state theory. Each takes its method's energies, and r²SCAN+rVV10's quantum vibrations of the atoms that the zero-point terms cover, with those under 50 cm⁻¹ raised to that. The spread is that of the methods with dispersion. It isn't the whole error, since tunnelling, other paths, anharmonic motion and the other atoms' entropy are left out. None is given where a barrier is too low for the theory, or from a molecule that the method binds by under 3kT. They haven't been checked against measurements, and aren't rates of growth or etching.", "tables": [{"of": "From the gas over the saddle. It's for a free site and an ideal gas at 1 Torr, and holds while adsorbed molecules mostly desorb again. None is given where they would mostly fill the site.", "rates": [{"celsius": 25, "log10_per_second": {"r²SCAN+rVV10": -18.1, "HSE06-D3(BJ)": -21.1, "rev-vdW-DF2": -17.2, "RPBE": -26.9, "ωB97M-V on a cluster": -26.0}, "spread_in_decades": 8.8}, {"celsius": 250, "log10_per_second": {"r²SCAN+rVV10": -9.1, "HSE06-D3(BJ)": -10.8, "rev-vdW-DF2": -8.6, "RPBE": -14.2, "ωB97M-V on a cluster": -13.6}, "spread_in_decades": 5.0}, {"celsius": 600, "log10_per_second": {"r²SCAN+rVV10": -4.2, "HSE06-D3(BJ)": -5.2, "rev-vdW-DF2": -3.9, "RPBE": -7.2, "ωB97M-V on a cluster": -6.9}, "spread_in_decades": 3.0}]}, {"of": "From the path's start over the saddle. The molecule can desorb instead, so this doesn't rank gases by how readily they react.", "rates": [{"celsius": 25, "log10_per_second": {"r²SCAN+rVV10": -13.3, "HSE06-D3(BJ)": -16.4, "rev-vdW-DF2": -12.2, "RPBE": null, "ωB97M-V on a cluster": -20.8}, "spread_in_decades": 8.6}, {"celsius": 250, "log10_per_second": {"r²SCAN+rVV10": -2.4, "HSE06-D3(BJ)": -4.2, "rev-vdW-DF2": -1.8, "RPBE": null, "ωB97M-V on a cluster": -6.7}, "spread_in_decades": 4.9}, {"celsius": 600, "log10_per_second": {"r²SCAN+rVV10": 3.4, "HSE06-D3(BJ)": 2.4, "rev-vdW-DF2": 3.8, "RPBE": null, "ωB97M-V on a cluster": 0.9}, "spread_in_decades": 2.9}]}, {"of": "Backwards from the path's end over the saddle.", "rates": [{"celsius": 25, "log10_per_second": {"r²SCAN+rVV10": -10.6, "HSE06-D3(BJ)": -13.0, "rev-vdW-DF2": -8.7, "RPBE": -11.5, "ωB97M-V on a cluster": -19.4}, "spread_in_decades": 10.7}, {"celsius": 250, "log10_per_second": {"r²SCAN+rVV10": -0.6, "HSE06-D3(BJ)": -1.9, "rev-vdW-DF2": 0.5, "RPBE": -1.1, "ωB97M-V on a cluster": -5.6}, "spread_in_decades": 6.1}, {"celsius": 600, "log10_per_second": {"r²SCAN+rVV10": 4.8, "HSE06-D3(BJ)": 4.0, "rev-vdW-DF2": 5.5, "RPBE": 4.5, "ωB97M-V on a cluster": 1.8}, "spread_in_decades": 3.7}]}]}, "notes": ["A separate search over sites and conformers found no product of this equation alone that lies more than 0.05 eV below this path's."], "states": {"about": "All of these are r²SCAN+rVV10's, unless a key names another method. An atom's number is its place in the cell, and a bonded neighbour is any atom within about 1.3 times the sum of the covalent radii, which at a saddle can be a mere contact. Energies count from the surface before the step, with any arriving gas far away. An imaginary wavenumber is from DFT's curvature along a direction that the optimiser's model gave, so its size is roughly a lower limit. Stiff vibrations are the harmonic ones above 1300 cm⁻¹, of the atoms around the reacting bonds alone. A slab's gap and edges are those of the whole thin slab at its k-points, surface states and underside included, so they aren't the material's own. Those points omit Γ, so they can overstate even the slab's gap, and serve only to compare states. Where a molecule has no bound empty level, its LUMO is a state of its box. The dipole is the whole cell's, and is positive where its positive end is on top. Bader's charges are left out where their basins were doubtful, and on a slab with covalent bonds between like atoms, where their signs can mislead. Hirshfeld's are on another scale, and are usually several times smaller. ", "in_order": [{"state": "the surface before the step", "is": "a minimum", "lengths_Å": {"Ge46–Ge40": 2.45}, "stiff_vibrations_per_cm": [2083, 2105], "bonded_neighbours_Å": {"Ge40": "Ge49 2.43, Ge50 2.44, Ge46 2.45, Ge31 2.47", "Ge46": "F73 1.76, F72 1.78, Ge40 2.45, Ge37 2.45"}, "hirshfeld_charges_e": {"Ge40": 0.01, "Ge46": 0.32}, "gap_eV": {"r²SCAN+rVV10": 1.55, "HSE06-D3(BJ)": 1.89}, "band_edges_from_the_vacuum_eV": {"r²SCAN+rVV10": {"highest_filled": -5.2, "lowest_empty": -3.65}, "HSE06-D3(BJ)": {"highest_filled": -5.38, "lowest_empty": -3.49}}, "dipole_e_Å": -0.34}, {"state": "the arriving gas", "is": "a molecule of HCl", "lengths_Å": {"Cl75–H76": 1.28}, "stiff_vibrations_per_cm": [2979], "bonded_neighbours_Å": {"Cl75": "H76 1.28", "H76": "Cl75 1.28"}, "hirshfeld_charges_e": {"Cl75": -0.11, "H76": 0.11}, "homo_lumo_gap_eV": {"r²SCAN+rVV10": 7.79, "HSE06-D3(BJ)": 8.3}}, {"state": "the path's start", "is": "a minimum", "energy_eV": -0.32, "lengths_Å": {"Ge46–Cl75": 4.05, "Ge40–H76": 3.81, "Cl75–H76": 1.3, "Ge46–Ge40": 2.45}, "stiff_vibrations_per_cm": [2108, 2110, 2698], "bonded_neighbours_Å": {"Ge40": "Ge49 2.43, Ge50 2.44, Ge46 2.45, Ge31 2.48", "Ge46": "F73 1.76, F72 1.81, Ge37 2.45, Ge40 2.45", "Cl75": "H76 1.30", "H76": "Cl75 1.30"}, "hirshfeld_charges_e": {"Ge40": 0.01, "Ge46": 0.31, "Cl75": -0.13, "H76": 0.07}, "gap_eV": {"r²SCAN+rVV10": 1.55, "HSE06-D3(BJ)": 1.89}, "dipole_e_Å": -0.55}, {"state": "the saddle", "is": "a saddle", "energy_eV": 1.28, "lengths_Å": {"Ge46–Cl75": 2.54, "Ge40–H76": 1.81, "Cl75–H76": 1.64, "Ge46–Ge40": 2.88}, "angles_deg": {"H76–Cl75–Ge46": 52, "Ge40–Ge46–Cl75": 78, "Cl75–H76–Ge40": 170, "Ge46–Ge40–H76": 44}, "imaginary_wavenumber_per_cm": 773, "stiff_vibrations_per_cm": [2103, 2106], "bonded_neighbours_Å": {"Ge40": "H76 1.81, Ge50 2.43, Ge49 2.46, Ge31 2.48, Ge46 2.88", "Ge46": "F72 1.76, F73 1.77, H74 1.96, Ge37 2.46, Ge40 2.88, Cl75 2.54", "Cl75": "H76 1.64, Ge46 2.54", "H76": "Cl75 1.64, Ge40 1.81"}, "hirshfeld_charges_e": {"Ge40": 0.01, "Ge46": 0.36, "Cl75": -0.08, "H76": -0.01}, "gap_eV": {"r²SCAN+rVV10": 1.11, "HSE06-D3(BJ)": 1.47}, "dipole_e_Å": -0.5}, {"state": "the path's end", "is": "a minimum", "energy_eV": -0.18, "lengths_Å": {"Ge46–Cl75": 2.16, "Ge40–H76": 1.54, "Cl75–H76": 3.05, "Ge46–Ge40": 3.73}, "stiff_vibrations_per_cm": [2058, 2088, 2119], "bonded_neighbours_Å": {"Ge40": "H76 1.54, Ge49 2.41, Ge50 2.42, Ge31 2.44", "Ge46": "F73 1.75, F72 1.75, Cl75 2.16, Ge37 2.50", "Cl75": "Ge46 2.16", "H76": "Ge40 1.54"}, "hirshfeld_charges_e": {"Ge40": 0.05, "Ge46": 0.41, "Cl75": -0.09, "H76": -0.08}, "gap_eV": {"r²SCAN+rVV10": 1.39, "HSE06-D3(BJ)": 1.79}, "dipole_e_Å": -0.48}]}, "structures": {"about": "Positions in Å of the reacting groups and the atoms that hold them, with the vacuum along +z. The minima and saddles are r²SCAN+rVV10's. The slab is periodic in its plane, so two bonded atoms may be printed a cell apart.", "the path's start": "Ge31 5.97 8.07 11.68; Ge37 1.92 8.19 14.13; Ge40 6.09 8.18 14.15; Ge46 4.00 7.58 15.28; Ge49 8.05 6.96 14.90; Ge50 6.06 10.51 14.88; F72 3.98 8.82 16.60; F73 3.98 6.24 16.42; H74 4.01 6.07 14.00; Cl75 6.29 8.28 18.54; H76 5.22 8.51 17.85", "the saddle": "Ge31 5.97 8.05 11.69; Ge37 1.90 8.23 14.05; Ge40 6.03 8.13 14.17; Ge46 3.64 7.43 15.61; Ge49 8.11 7.00 14.83; Ge50 6.02 10.44 14.90; F72 3.84 8.77 16.73; F73 2.55 6.37 16.53; H74 3.99 5.97 14.35; Cl75 5.42 6.21 16.95; H76 5.60 7.04 15.55", "the path's end": "Ge31 6.02 8.09 11.62; Ge37 1.82 8.18 14.22; Ge40 6.07 8.21 14.05; Ge46 3.14 7.67 16.28; Ge49 7.97 6.96 14.86; Ge50 6.01 10.49 14.87; F72 4.17 9.02 16.71; F73 1.89 7.87 17.49; H74 3.85 6.06 14.25; Cl75 4.25 6.00 17.11; H76 4.78 7.53 14.52"}, "run_times": ["search for the lowest product with the learned potential PET-MAD and D3(BJ), 2 runs (74 to 76 atoms): 142 to 226 s each on 16 vCPUs (AMD EPYC).", "relaxations with the learned potential PET-MAD and D3(BJ) (74 atoms): 155 s on 8 vCPUs (AMD EPYC).", "search for the step's paths with the learned potential PET-MAD and D3(BJ) (76 atoms): 874 s on 16 vCPUs (Intel Xeon).", "starts for a second search with the learned potential PET-MAD and D3(BJ) (76 atoms): 161 s on 8 vCPUs (AMD EPYC).", "searches for saddles and their ends with a learned potential, and not DFT (76 atoms): 12 s on one shared H100.", "single points on a second search's paths with the learned potential PET-MAD and D3(BJ) (76 atoms): 26 s on 4 vCPUs (AMD EPYC).", "first guesses at the step's saddles with the learned potential PET-MAD and D3(BJ) (76 atoms): 121 s on 16 vCPUs (Intel Xeon).", "relaxations with a learned potential, and not DFT (76 atoms): 53 s on one shared H100.", "checks of the proposed structures with the learned potential PET-MAD and D3(BJ) (76 atoms): 18 s on 8 vCPUs (AMD EPYC).", "single points of a molecule or a capped cluster in HSE06-D3(BJ), ωB97M-V, r²SCAN+rVV10, in a triple-zeta basis, in PySCF, 4 runs (25 to 27 atoms): 249 to 363 s each on 16 vCPUs (AMD EPYC, Intel Xeon).", "single points of a molecule or a capped cluster in HSE06-D3(BJ), ωB97M-V, r²SCAN+rVV10, in a triple-zeta basis, in PySCF (2 atoms): 6 s on 8 vCPUs (AMD EPYC)."]}